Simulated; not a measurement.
{"formula": "La7Y5", "space_group": "C2/m", "property": "a calculation that gave no result", "of": {"calculation": "a calculation of field gradients", "settings": {"element": "La", "spin_orbit": false}}, "method": {"name": "a calculation of field gradients, for the crystal as relaxed in r²SCAN", "program": "dft"}, "notes": ["The remaining notes are on the crystal's structure and ground state.", "r²SCAN can give a metal moments that are too large, or that the real one lacks, and can choose the wrong order."], "structure": {"cell": {"a": 19.403, "b": 3.737, "c": 13.606, "beta": 118.14}, "sites": [["La", "2a", 0, 0, 0], ["La", "4i", 0.1397, 0, 0.7519], ["La", "4i", 0.1674, 0, 0.5035], ["La", "4i", 0.4722, 0, 0.7492], ["Y", "2d", 0, 0.5, 0.5], ["Y", "4i", 0.1922, 0, 0.2462], ["Y", "4i", 0.3311, 0, 0.9974]], "relaxed_in": "r²SCAN", "starting_structure": "a calculated one from the Alexandria database"}, "ground_state": {"method": "r²SCAN", "program": "dft", "energy_above_hull_meV_per_atom": 21, "magnetic_order": "antiferromagnetic"}, "notes_on_the_results": {"notes": ["The electrons settled in another state when they were calculated again."]}, "run_times": {"this_calculation": ["r²SCAN single point with electric field gradients, 2 runs (24 atoms, 240 k-points, spin-polarised): 28 to 32 min each on 16 vCPUs (AMD EPYC)."]}}